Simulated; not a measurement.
{"formula": "FrGa3", "space_group": "I-4m2", "property": "band gap under pressure", "method": {"name": "r²SCAN, from cells of slightly less and more volume with the shape and atoms relaxed, at 0 K", "program": "dft", "known_error": "In our tests of r²SCAN on nine mostly stiff crystals without moments, the gap's dE/d ln V was on average 1.0 eV from the measured one and its dE/dP 7 meV per GPa, though a soft crystal's error per GPa can be many times that."}, "notes": ["The slopes leave out spin–orbit coupling, which can change them.", "The remaining notes are on the crystal's structure and ground state.", "Nearly all the compounds of Fr from which the hull is built are copies of like elements' compounds, so a missing competing phase is likelier than usual."], "caution": "The crystal's structure or ground state is in some doubt; see the notes after the results.", "structure": {"cell": {"a": 6.473, "c": 15.465}, "sites": [["Fr", "2a", 0, 0, 0], ["Fr", "4f", 0, 0.5, 0.1278], ["Ga", "2b", 0, 0, 0.5], ["Ga", "8i", 0.2101, 0, 0.2263], ["Ga", "8i", 0.3086, 0, 0.388]], "relaxed_in": "r²SCAN", "starting_structure": "a guess, made by putting other elements into another crystal's structure, with its cell estimated from like compounds, by learned potentials and a fit to DFT's volumes"}, "values": {"gap_slope_with_pressure_meV_per_GPa": 38.5, "gap_slope_with_log_volume_eV": -1.31, "least_direct_gap_slope_with_log_volume_eV": -2.29, "hydrostatic_bulk_modulus_GPa": 34.0}, "ground_state": {"method": "r²SCAN", "program": "dft", "energy_above_hull_meV_per_atom": 0, "band_gap_eV": 0.24, "band_gap_with_spin_orbit_eV": 0.24, "magnetic_order": "none"}, "notes_on_the_results": {"notes": ["With 1% less and more volume (steps of 0.01 in ln V), and the shape and atoms relaxed, the pressure changes by +0.35 and −0.33 GPa, which is a bulk modulus of 34.0 GPa. Each 1% of volume changes a by 0.35% and c by 0.30%.", "The r²SCAN gap changes by +13 meV when squeezed and by −13 meV when stretched, so dE/d ln V is −1.31 eV and dE/dP is 38.5 meV per GPa.", "The least direct gap changes by +23 meV when squeezed and by −23 meV when stretched, so its dE/d ln V is −2.29 eV and its dE/dP is 67.4 meV per GPa.", "The remaining notes are on the crystal's structure and ground state.", "In r²SCAN, a gap as narrow as this crystal's is often half the real one, or less."]}, "run_times": {"this_property": ["r²SCAN relaxation in a fixed cell, 5 runs (12 atoms, 147 k-points): from 27 s (2 steps) to 44 s (4 steps) on 16 vCPUs (Intel Xeon), summing to 2.9 min.", "r²SCAN single point with band energies, 3 runs (12 atoms, 75 k-points, bands at 65 k-points): 30 to 36 s each on 16 vCPUs (Intel Xeon), summing to 1.7 min.", "Together these used 73 vCPU-minutes."]}}